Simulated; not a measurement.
{"formula": "Sr3O(CO4)", "space_group": "I4/mcm", "property": "point defect", "of": {"defect": "Y on Sr's site", "site": ["Sr", "8h", 0.1814, 0.6814, 0]}, "method": {"name": "r²SCAN supercell at one k-point, searched from several starting structures in PBEsol, corrected for its size, and set against HSE06's band edges", "program": "VASP 6.6.1, with our DFT code for the band edges and the permittivity, and pydefect 0.10.1 for the correction"}, "notes": ["Charges from +1 to −1 were calculated, in a supercell of 72 atoms whose images lie 9.6 Å apart. There, at one mean-value k-point, away from Γ, VASP relaxed twelve defect structures with PBEsol, and then, with r²SCAN, the best at each charge that the defect held. A relaxation stops, often at its first step in the second functional, once it is predicted to gain under 4 meV more in the first or 8 meV in the second, and that gain is counted. One that runs out of steps may have up to 50 meV left. The size correction (after Kumagai and Oba) uses a static permittivity of 13.6 to 17.1 by axis. Of two sites it is on the one that is lowest at a charge of +1, by 0.22 eV in PBEsol. Its other charges were started only there, and on another site its levels may differ.", "The remaining notes are on the crystal's structure and ground state.", "The gap in r²SCAN is typically 20 to 30% too narrow, by our tests."], "caution": "Some of these results are doubtful; see the notes after them.", "values": {"host_band_gap_eV": 6.58, "stable_charges": [1, 0, -1], "transition_levels": [{"charges": "+1/0", "above_valence_band_eV": 5.38, "below_conduction_band_eV": 1.2}, {"charges": "0/-1", "above_valence_band_eV": 6.21, "below_conduction_band_eV": 0.37}], "formation_energy_with_fermi_level_at_valence_band_top_eV": {"+1": -1.8, "0": 3.58, "-1": 9.79}, "formation_energy_with_fermi_level_in_mid_gap_eV": 1.49, "growth_for_these_energies": {"favours_the_defect": "most", "chemical_potentials_from_elements_at_0_K_eV": {"Y": -4.94, "Sr": -2.77}, "in_equilibrium_with": ["the phases into which the crystal would decompose, in its place", "elemental C", "solid SrO from the Materials Project", "solid SrCO₃ from the Materials Project", "solid SrY₂O₄ from the Materials Project"]}, "unpaired_electrons": {"+1": 0, "0": 1, "-1": 0}, "capture_of_a_carrier": {"charge_before": 0, "captures": "hole", "zero_phonon_line_eV": 5.38, "relaxation_energy_eV": 1.05, "mean_phonon_energy_meV": 62, "huang_rhys_factor": 16.9, "classical_barrier_to_nonradiative_capture_eV": 4.48, "emission_peak_if_radiative_eV": 4.33, "emission_width_at_300_K_eV": 0.66}}, "structure": {"cell": {"a": 6.816, "c": 10.023}, "sites": [["Sr", "4a", 0, 0, 0.25], ["Sr", "8h", 0.1814, 0.6814, 0], ["C", "4b", 0, 0.5, 0.25], ["O", "4c", 0, 0, 0], ["O", "16l", 0.1182, 0.6182, 0.3328]], "relaxed_in": "r²SCAN", "starting_structure": "a guess, made by putting other elements into a known structure and scaling its cell"}, "ground_state": {"method": "r²SCAN", "program": "our DFT code", "energy_above_hull_meV_per_atom": 71, "magnetic_order": "none"}, "notes_on_the_results": {"notes": ["Aligned by the mean electrostatic potential, HSE06's valence-band top lies 0.80 eV below r²SCAN's, and its conduction-band bottom 0.37 eV above r²SCAN's, whose gap is 5.41 eV with the supercell's settings. Unless it is said below, a deep level stays put while those edges move, so its depth changes by that edge's shift.", "At a charge of +1, it has 8 O at 2.35 to 2.48 Å, where Sr had 8 O at 2.50 to 2.68 Å. At a charge of 0, with one unpaired electron and 80% of the atoms' spin on one Y, it has 8 O at 2.35 to 2.64 Å, where Sr had 8 O at 2.50 to 2.68 Å. At a charge of −1, it has 8 O at 2.35 to 2.72 Å, where Sr had 8 O at 2.50 to 2.68 Å.", "These energies put the crystal 71 meV per atom above its competing phases of other formulas, so it is taken as level with them, which narrows the chemical potentials' range or fixes them.", "At a charge of 0 the defect can capture a hole from the valence-band top, which frees 5.38 eV. The atoms then move, by 4.4 amu^½ Å in mass-weighted distance, and give 1.05 eV to phonons, so the emission peaks at 4.33 eV. Of that relaxation, 0.49 eV is the correction for the cell's size, mostly for the ions' polarisation beyond it. The motion and its forces are only those within the cell. By the forces that set off that motion, the phonons' mean energy is 62 meV, and so the Huang–Rhys factor is 17. That makes the band 0.60 eV wide at half its height in the cold, and 0.66 eV at 300 K. The two states' parabolas cross 4.5 eV up, which is the classical barrier to capture without light. Any error in HSE06's gap passes into these energies. Stiff modes rule the phonons' mean energy, so the Huang–Rhys factor is a lower bound. The hole is taken from its band's edge, though by this method it first traps itself in this crystal, by 0.57 eV, which would lower the zero-phonon line by as much. In our tests in GaN, this method's emission peaks were 0.15 to 0.9 eV too low.", "O₂ is taken as no richer than at 1000 K and 1 bar, and all else is at 0 K. With the Fermi level less than 1.80 eV above the valence-band top its energy is below zero, so it would form until it had pushed the Fermi level back. No growth is in equilibrium with so unstable a crystal. Its own atoms' chemical potentials are on average 0.07 eV higher than those that are used, and one element's may be many times that, which would shift the formation energies, but not the levels.", "By this method, the last electron at a charge of −1 is bound hardly more deeply, if at all, than one that traps itself in the perfect crystal, which gains 0.38 eV with its self-interaction avoided. So it may belong or pass to the host, and that charge may not be stable. Only the nearest neighbours are listed, so longer bonds may be left out. Where Y has a partly filled d shell, its levels are less sure, since r²SCAN misplaces such a shell. HSE06 often makes so wide a gap too narrow, by a few tenths of an eV or, in the widest, by over 2 eV, so levels may lie further from one edge or both than is given, and one just inside the true gap may be missed. The edges' error also passes into the formation energies of charged states, and of those with a shallow or localised carrier."], "on_the_method": {"known_error": "Twenty donors' levels were 0.15 eV from measured ones on average, but the seven deeper than 0.1 eV were 0.4 off and the worst 1.4; formation energies were 0.5 eV off for Schottky and Frenkel pairs, nearly all in halides, and a like calculation of neutral oxygen vacancies was 0.8 eV off."}}, "run_times": {"this_property": ["Our DFT code, r²SCAN single point (18 atoms, 75 k-points): 6 s on 4 vCPUs (Intel Xeon).", "Our DFT code, HSE06 single point with band energies (18 atoms, 3×3×3 k-mesh, bands at 2 k-points): 27 s on 16 vCPUs (AMD EPYC).", "Our DFT code, r²SCAN single point with band energies (18 atoms, 75 k-points, bands at 4 k-points): 13 s on 4 vCPUs (Intel Xeon).", "Our DFT code, r²SCAN DFPT Γ-point phonons, permittivity and Born charges with their ground state (18 atoms, 75 k-points, further k-points of its own for the field's response): 41 s on 16 vCPUs (Intel Xeon).", "pydefect, finite-size charge corrections, 13 runs: 2 to 3 s each on 4 vCPUs (AMD EPYC), summing to 34 s.", "Its runs, timed or not, include those on the perfect crystal, and any on an element, but not those behind its hull of competing phases."]}}